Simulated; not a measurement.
{"series": "Core levels of the products of the adsorption of butanal on the metals, nitrides and oxides that meet in selective deposition", "what_changes": "the surface", "about": "These values are gathered from the members' own records, and the series may have further members that aren't given here. A pair of members is compared in the methods that have both. The methods disagree on it if two put it in opposite orders, each by more than any stated margin, and it's otherwise too close to tell if one is within that margin. Signs are counted likewise. A percentage is null where the mean size is within the margin. Agreement between methods doesn't show that they're right.", "quantities": [{"quantity": "shift from free butanal's O bonded to C, in eV", "methods_and_checks": ["Plane-wave PAW DFT in VASP 6.6.1, as the difference of total energies with and without a core hole, corrected on a surface for the hole's periodic images. Each functional takes the same structure, which r²SCAN+rVV10 in our DFT code relaxed, mostly from a learned potential's proposal. Each element's binding energies are tied to one measured line, so the functionals' agreement on their size shows little, and it's their changes between members that test them. The runs have a frozen core, and on our test molecules r²SCAN's 2p shifts of Al, Si, P and S were on average 6 to 7% larger than all-electron PySCF's, by up to 0.6 eV, and some metals' were off by as large a share or more. A small shift whose initial- and final-state parts nearly cancel can be off by a larger one. A member with unlike atoms of an element gives the sort that its note names. Unless the quantity names an element, that atom can be of another element from one member to the next, as the one that binds comes first. Outside metals each face has its own zero, its vacuum level, so a change of binding energy between faces includes that of their potentials, and spectra wouldn't show it as it stands. Members can differ in their site and coverage, and their own records have the known errors."], "members": [{"member": "TiN(111), with a full layer of O in the places of the next N, and H on one O in three", "note": "1s of O in C4H8O, bonded to C, and to 3 Ti of the surface; counted from free butanal's O bonded to C; its sort is unchecked against measurements", "r²SCAN": -3.02, "RPBE": -3.24, "PBEsol": -2.99}, {"member": "Si(100)-(2×1), with one H on each dimer atom", "note": "1s of O in C4H9O, bonded to C, and to Si of the surface; counted from free butanal's O bonded to C", "r²SCAN": -2.02, "HSE06": -2.09, "PBEsol": -2.05}, {"member": "β-Si₃N₄(0001) with 6.0 NH₂ and 6.0 NH per nm²", "note": "1s of O in C4H8O, bonded to C, and to Si of the surface; counted from free butanal's O bonded to C; its sort is unchecked against measurements", "r²SCAN": -2.38, "HSE06": -2.44, "PBEsol": -2.4}, {"member": "amorphous SiO₂ with 4.1 OH per nm²", "note": "1s of O in C4H8O, bonded to C, and to Si of the surface; counted from free butanal's O bonded to C; its sort is unchecked against measurements", "r²SCAN": 0.25, "HSE06": 0.25, "PBEsol": 0.19}, {"member": "α-cristobalite SiO₂(101) with 4.9 single silanols per nm²", "note": "1s of O in C4H8O, bonded to C, and to Si of the surface; counted from free butanal's O bonded to C; its sort is unchecked against measurements", "r²SCAN": -0.42, "HSE06": -0.44, "PBEsol": -0.48}, {"member": "amorphous SiO₂ with 4.1 Si–CH₃ per nm²", "note": "1s of O in C4H8O, bonded to C, and to Si of the surface; counted from free butanal's O bonded to C; its sort is unchecked against measurements", "r²SCAN": -1.47, "HSE06": -1.51, "PBEsol": -1.49}, {"member": "α-cristobalite SiO₂(101) with 2.4 OSiMe₃ and 2.4 OH per nm²", "note": "1s of O in C4H8O, bonded to C, and to Si of the surface; counted from free butanal's O bonded to C; its sort is unchecked against measurements", "r²SCAN": -1.71, "HSE06": -1.75, "PBEsol": -1.73}], "agreement": {"margin": 0.1, "all methods": {"on_each_member's_sign": {"agree": 7, "disagree": 0}, "on_each_pair's_order": {"agree": 21, "disagree": 0}}, "PBEsol against r²SCAN": {"on_each_member's_sign": {"agree": 7, "disagree": 0}, "on_each_pair's_order": {"agree": 21, "disagree": 0}, "mean_difference": -0.0257, "mean_absolute_difference_as_percent_of_the_mean_size": 2.1, "mean_absolute_difference_in_changes_between_members_as_percent_of_their_mean_size": 2.5}, "HSE06 against r²SCAN": {"on_each_member's_sign": {"agree": 6, "disagree": 0}, "on_each_pair's_order": {"agree": 15, "disagree": 0}, "mean_difference": -0.0383, "mean_absolute_difference_as_percent_of_the_mean_size": 2.8, "mean_absolute_difference_in_changes_between_members_as_percent_of_their_mean_size": 2.6}}}, {"quantity": "shift from free butanal's C bonded to H, O and C, in eV", "methods_and_checks": ["Plane-wave PAW DFT in VASP 6.6.1, as the difference of total energies with and without a core hole, corrected on a surface for the hole's periodic images. Each functional takes the same structure, which r²SCAN+rVV10 in our DFT code relaxed, mostly from a learned potential's proposal. Each element's binding energies are tied to one measured line, so the functionals' agreement on their size shows little, and it's their changes between members that test them. The runs have a frozen core, and on our test molecules r²SCAN's 2p shifts of Al, Si, P and S were on average 6 to 7% larger than all-electron PySCF's, by up to 0.6 eV, and some metals' were off by as large a share or more. A small shift whose initial- and final-state parts nearly cancel can be off by a larger one. A member with unlike atoms of an element gives the sort that its note names. Unless the quantity names an element, that atom can be of another element from one member to the next, as the one that binds comes first. Outside metals each face has its own zero, its vacuum level, so a change of binding energy between faces includes that of their potentials, and spectra wouldn't show it as it stands. Members can differ in their site and coverage, and their own records have the known errors."], "members": [{"member": "TiN(111), with a full layer of O in the places of the next N, and H on one O in three", "note": "1s of C in C4H8O, bonded to H, C and O, and to O of the surface; counted from free butanal's C bonded to H, O and C; its sort is unchecked against measurements", "r²SCAN": -2.58, "RPBE": -2.66, "PBEsol": -2.57}, {"member": "Si(100)-(2×1), with one H on each dimer atom", "note": "1s of C in C4H9O, bonded to 2 H, O and C; counted from free butanal's C bonded to H, O and C", "r²SCAN": -2.94, "HSE06": -3.05, "PBEsol": -2.93}, {"member": "β-Si₃N₄(0001) with 6.0 NH₂ and 6.0 NH per nm²", "note": "1s of C in C4H8O, bonded to H, O and C, and to N of the surface; counted from free butanal's C bonded to H, O and C; its sort is unchecked against measurements", "r²SCAN": -2.2, "HSE06": -2.28, "PBEsol": -2.17}, {"member": "amorphous SiO₂ with 4.1 OH per nm²", "note": "1s of C in C4H8O, bonded to H, O and C, and to O of the surface; counted from free butanal's C bonded to H, O and C; its sort is unchecked against measurements", "r²SCAN": 0.37, "HSE06": 0.36, "PBEsol": 0.32}, {"member": "α-cristobalite SiO₂(101) with 4.9 single silanols per nm²", "note": "1s of C in C4H8O, bonded to H, O and C, and to O of the surface; counted from free butanal's C bonded to H, O and C; its sort is unchecked against measurements", "r²SCAN": -0.04, "HSE06": -0.06, "PBEsol": -0.05}, {"member": "amorphous SiO₂ with 4.1 Si–CH₃ per nm²", "note": "1s of C in C4H8O, bonded to H, O and C, and to C of the surface; counted from free butanal's C bonded to H, O and C; its sort is unchecked against measurements", "r²SCAN": -2.62, "HSE06": -2.69, "PBEsol": -2.57}, {"member": "α-cristobalite SiO₂(101) with 2.4 OSiMe₃ and 2.4 OH per nm²", "note": "1s of C in C4H8O, bonded to H, O and C, and to C of the surface; counted from free butanal's C bonded to H, O and C; its sort is unchecked against measurements", "r²SCAN": -2.57, "HSE06": -2.65, "PBEsol": -2.51}], "agreement": {"margin": 0.1, "all methods": {"on_each_member's_sign": {"agree": 6, "disagree": 0, "too_close_to_tell": 1}, "on_each_pair's_order": {"agree": 18, "disagree": 0, "too_close_to_tell": 3}}, "PBEsol against r²SCAN": {"on_each_member's_sign": {"agree": 6, "disagree": 0, "too_close_to_tell": 1}, "on_each_pair's_order": {"agree": 18, "disagree": 0, "too_close_to_tell": 3}, "mean_difference": 0.0143, "mean_absolute_difference_as_percent_of_the_mean_size": 1.7, "mean_absolute_difference_in_changes_between_members_as_percent_of_their_mean_size": 3.0}, "HSE06 against r²SCAN": {"on_each_member's_sign": {"agree": 5, "disagree": 0, "too_close_to_tell": 1}, "on_each_pair's_order": {"agree": 14, "disagree": 0, "too_close_to_tell": 1}, "mean_difference": -0.0617, "mean_absolute_difference_as_percent_of_the_mean_size": 3.4, "mean_absolute_difference_in_changes_between_members_as_percent_of_their_mean_size": 2.8}}}, {"quantity": "shift from free butanal's C bonded to 2 H and 2 C, in eV", "methods_and_checks": ["Plane-wave PAW DFT in VASP 6.6.1, as the difference of total energies with and without a core hole, corrected on a surface for the hole's periodic images. Each functional takes the same structure, which r²SCAN+rVV10 in our DFT code relaxed, mostly from a learned potential's proposal. Each element's binding energies are tied to one measured line, so the functionals' agreement on their size shows little, and it's their changes between members that test them. The runs have a frozen core, and on our test molecules r²SCAN's 2p shifts of Al, Si, P and S were on average 6 to 7% larger than all-electron PySCF's, by up to 0.6 eV, and some metals' were off by as large a share or more. A small shift whose initial- and final-state parts nearly cancel can be off by a larger one. A member with unlike atoms of an element gives the sort that its note names. Unless the quantity names an element, that atom can be of another element from one member to the next, as the one that binds comes first. Outside metals each face has its own zero, its vacuum level, so a change of binding energy between faces includes that of their potentials, and spectra wouldn't show it as it stands. Members can differ in their site and coverage, and their own records have the known errors."], "members": [{"member": "TiN(111), with a full layer of O in the places of the next N, and H on one O in three", "note": "1s of C in C4H8O, bonded to 2 H and 2 C; counted from free butanal's C bonded to 2 H and 2 C (the one at 290.87 eV in r²SCAN, 1.52 and 1.52 Å from its heavy neighbours); its own record has a doubt; its sort is unchecked against measurements. With a hole in every cell the work function is under 2 eV, so the species probably draws too many electrons. Of its like atoms that share a line, only the one with the hole gives the shift. They differ in the gas, so a step to another member can include a change of atom.", "r²SCAN": -2.37, "RPBE": -2.31, "PBEsol": -2.33}, {"member": "Si(100)-(2×1), with one H on each dimer atom", "note": "1s of C in C4H9O, bonded to 2 H and 2 C; counted from free butanal's C bonded to 2 H and 2 C (the one at 290.87 eV in r²SCAN, 1.52 and 1.52 Å from its heavy neighbours). Of its like atoms that share a line, only the one with the hole gives the shift. They differ in the gas, so a step to another member can include a change of atom.", "r²SCAN": -1.65, "HSE06": -1.67, "PBEsol": -1.7}, {"member": "β-Si₃N₄(0001) with 6.0 NH₂ and 6.0 NH per nm²", "note": "1s of C in C4H8O, bonded to 2 H and 2 C; counted from free butanal's C bonded to 2 H and 2 C (the one at 290.87 eV in r²SCAN, 1.52 and 1.52 Å from its heavy neighbours); its sort is unchecked against measurements. Of its like atoms that share a line, only the one with the hole gives the shift. They differ in the gas, so a step to another member can include a change of atom.", "r²SCAN": -1.58, "HSE06": -1.58, "PBEsol": -1.63}, {"member": "amorphous SiO₂ with 4.1 OH per nm²", "note": "1s of C in C4H8O, bonded to 2 H and 2 C; the mean of 1 at -0.68 and 1 at -0.66 in r²SCAN; counted from free butanal's C bonded to 2 H and 2 C (the one at 290.87 eV in r²SCAN, 1.52 and 1.52 Å from its heavy neighbours) and free butanal's C bonded to 2 H and 2 C (the one at 291.14 eV in r²SCAN, 1.50 and 1.52 Å from its heavy neighbours); its sort is unchecked against measurements", "r²SCAN": -0.67, "HSE06": -0.67, "PBEsol": -0.72}, {"member": "α-cristobalite SiO₂(101) with 4.9 single silanols per nm²", "note": "1s of C in C4H8O, bonded to 2 H and 2 C; counted from free butanal's C bonded to 2 H and 2 C (the one at 290.87 eV in r²SCAN, 1.52 and 1.52 Å from its heavy neighbours); its sort is unchecked against measurements. Of its like atoms that share a line, only the one with the hole gives the shift. They differ in the gas, so a step to another member can include a change of atom.", "r²SCAN": -0.74, "HSE06": -0.74, "PBEsol": -0.79}, {"member": "amorphous SiO₂ with 4.1 Si–CH₃ per nm²", "note": "1s of C in C4H8O, bonded to 2 H and 2 C; counted from free butanal's C bonded to 2 H and 2 C (the one at 291.14 eV in r²SCAN, 1.50 and 1.52 Å from its heavy neighbours); its sort is unchecked against measurements. Of its like atoms that share a line, only the one with the hole gives the shift. They differ in the gas, so a step to another member can include a change of atom.", "r²SCAN": -1.74, "HSE06": -1.76, "PBEsol": -1.77}, {"member": "α-cristobalite SiO₂(101) with 2.4 OSiMe₃ and 2.4 OH per nm²", "note": "1s of C in C4H8O, bonded to 2 H and 2 C; counted from free butanal's C bonded to 2 H and 2 C (the one at 290.87 eV in r²SCAN, 1.52 and 1.52 Å from its heavy neighbours); its sort is unchecked against measurements. Of its like atoms that share a line, only the one with the hole gives the shift. They differ in the gas, so a step to another member can include a change of atom.", "r²SCAN": -1.21, "HSE06": -1.21, "PBEsol": -1.24}], "agreement": {"margin": 0.1, "all methods": {"on_each_member's_sign": {"agree": 7, "disagree": 0}, "on_each_pair's_order": {"agree": 18, "disagree": 0, "too_close_to_tell": 3}}, "PBEsol against r²SCAN": {"on_each_member's_sign": {"agree": 7, "disagree": 0}, "on_each_pair's_order": {"agree": 18, "disagree": 0, "too_close_to_tell": 3}, "mean_difference": -0.0314, "mean_absolute_difference_as_percent_of_the_mean_size": 3.0, "mean_absolute_difference_in_changes_between_members_as_percent_of_their_mean_size": 4.4}, "HSE06 against r²SCAN": {"on_each_member's_sign": {"agree": 6, "disagree": 0}, "on_each_pair's_order": {"agree": 12, "disagree": 0, "too_close_to_tell": 3}, "mean_difference": -0.00667, "mean_absolute_difference_as_percent_of_the_mean_size": 0.5, "mean_absolute_difference_in_changes_between_members_as_percent_of_their_mean_size": 1.9}}}, {"quantity": "shift from free butanal's C bonded to 3 H and C, in eV", "methods_and_checks": ["Plane-wave PAW DFT in VASP 6.6.1, as the difference of total energies with and without a core hole, corrected on a surface for the hole's periodic images. Each functional takes the same structure, which r²SCAN+rVV10 in our DFT code relaxed, mostly from a learned potential's proposal. Each element's binding energies are tied to one measured line, so the functionals' agreement on their size shows little, and it's their changes between members that test them. The runs have a frozen core, and on our test molecules r²SCAN's 2p shifts of Al, Si, P and S were on average 6 to 7% larger than all-electron PySCF's, by up to 0.6 eV, and some metals' were off by as large a share or more. A small shift whose initial- and final-state parts nearly cancel can be off by a larger one. A member with unlike atoms of an element gives the sort that its note names. Unless the quantity names an element, that atom can be of another element from one member to the next, as the one that binds comes first. Outside metals each face has its own zero, its vacuum level, so a change of binding energy between faces includes that of their potentials, and spectra wouldn't show it as it stands. Members can differ in their site and coverage, and their own records have the known errors."], "members": [{"member": "TiN(111), with a full layer of O in the places of the next N, and H on one O in three", "note": "1s of C in C4H8O, bonded to 3 H and C; counted from free butanal's C bonded to 3 H and C; its own record has a doubt; its sort is unchecked against measurements. With a hole in every cell the work function is under 2 eV, so the species probably draws too many electrons.", "r²SCAN": -1.69, "RPBE": -1.86, "PBEsol": -1.78}, {"member": "Si(100)-(2×1), with one H on each dimer atom", "note": "1s of C in C4H9O, bonded to 3 H and C; counted from free butanal's C bonded to 3 H and C", "r²SCAN": -1.32, "HSE06": -1.34, "PBEsol": -1.36}, {"member": "β-Si₃N₄(0001) with 6.0 NH₂ and 6.0 NH per nm²", "note": "1s of C in C4H8O, bonded to 3 H and C; counted from free butanal's C bonded to 3 H and C; its sort is unchecked against measurements", "r²SCAN": -1.19, "HSE06": -1.2, "PBEsol": -1.24}, {"member": "amorphous SiO₂ with 4.1 OH per nm²", "note": "1s of C in C4H8O, bonded to 3 H and C; counted from free butanal's C bonded to 3 H and C; its sort is unchecked against measurements", "r²SCAN": -0.53, "HSE06": -0.53, "PBEsol": -0.59}, {"member": "α-cristobalite SiO₂(101) with 4.9 single silanols per nm²", "note": "1s of C in C4H8O, bonded to 3 H and C; counted from free butanal's C bonded to 3 H and C; its sort is unchecked against measurements", "r²SCAN": -0.66, "HSE06": -0.65, "PBEsol": -0.7}, {"member": "amorphous SiO₂ with 4.1 Si–CH₃ per nm²", "note": "1s of C in C4H8O, bonded to 3 H and C; counted from free butanal's C bonded to 3 H and C; its sort is unchecked against measurements", "r²SCAN": -1.06, "HSE06": -1.05, "PBEsol": -1.09}, {"member": "α-cristobalite SiO₂(101) with 2.4 OSiMe₃ and 2.4 OH per nm²", "note": "1s of C in C4H8O, bonded to 3 H and C; counted from free butanal's C bonded to 3 H and C; its sort is unchecked against measurements", "r²SCAN": -0.94, "HSE06": -0.94, "PBEsol": -0.97}], "agreement": {"margin": 0.1, "all methods": {"on_each_member's_sign": {"agree": 7, "disagree": 0}, "on_each_pair's_order": {"agree": 21, "disagree": 0}}, "PBEsol against r²SCAN": {"on_each_member's_sign": {"agree": 7, "disagree": 0}, "on_each_pair's_order": {"agree": 21, "disagree": 0}, "mean_difference": -0.0486, "mean_absolute_difference_as_percent_of_the_mean_size": 4.6, "mean_absolute_difference_in_changes_between_members_as_percent_of_their_mean_size": 5.0}, "HSE06 against r²SCAN": {"on_each_member's_sign": {"agree": 6, "disagree": 0}, "on_each_pair's_order": {"agree": 15, "disagree": 0}, "mean_difference": -0.00167, "mean_absolute_difference_as_percent_of_the_mean_size": 0.9, "mean_absolute_difference_in_changes_between_members_as_percent_of_their_mean_size": 3.7}}}, {"quantity": "shift from the substrate's own line, of a surface atom that the species has changed, in eV", "methods_and_checks": ["Plane-wave PAW DFT in VASP 6.6.1, as the difference of total energies with and without a core hole, corrected on a surface for the hole's periodic images. Each functional takes the same structure, which r²SCAN+rVV10 in our DFT code relaxed, mostly from a learned potential's proposal. Each element's binding energies are tied to one measured line, so the functionals' agreement on their size shows little, and it's their changes between members that test them. The runs have a frozen core, and on our test molecules r²SCAN's 2p shifts of Al, Si, P and S were on average 6 to 7% larger than all-electron PySCF's, by up to 0.6 eV, and some metals' were off by as large a share or more. A small shift whose initial- and final-state parts nearly cancel can be off by a larger one. A member with unlike atoms of an element gives the sort that its note names. Unless the quantity names an element, that atom can be of another element from one member to the next, as the one that binds comes first. Outside metals each face has its own zero, its vacuum level, so a change of binding energy between faces includes that of their potentials, and spectra wouldn't show it as it stands. Members can differ in their site and coverage, and their own records have the known errors."], "members": [{"member": "TiN(111), with a full layer of O in the places of the next N, and H on one O in three", "note": "2p3/2 of surface Ti bonded to 2 O and 3 N, and to O of the species; its sort is unchecked against measurements", "r²SCAN": 0.26, "RPBE": 0.22, "PBEsol": 0.22}, {"member": "Si(100)-(2×1), with one H on each dimer atom", "note": "2p3/2 of surface Si bonded to 3 Si, and to O of the species", "r²SCAN": 0.83, "HSE06": 0.83, "PBEsol": 0.74}, {"member": "β-Si₃N₄(0001) with 6.0 NH₂ and 6.0 NH per nm²", "note": "2p3/2 of surface Si bonded to 3 N, and to O of the species; its sort is unchecked against measurements", "r²SCAN": 0.4, "HSE06": 0.4, "PBEsol": 0.39}, {"member": "amorphous SiO₂ with 4.1 OH per nm²", "note": "1s of surface O bonded to Si, and to C of the species; its sort is unchecked against measurements", "r²SCAN": 0.0, "HSE06": 0.03, "PBEsol": 0.06}, {"member": "α-cristobalite SiO₂(101) with 4.9 single silanols per nm²", "note": "2p3/2 of surface Si bonded to 3 O, and to O of the species; its sort is unchecked against measurements", "r²SCAN": -0.22, "HSE06": -0.21, "PBEsol": -0.21}, {"member": "amorphous SiO₂ with 4.1 Si–CH₃ per nm²", "note": "2p3/2 of surface Si bonded to 2 O and C, and to O of the species; its sort is unchecked against measurements", "r²SCAN": -1.11, "HSE06": -1.1, "PBEsol": -1.02}, {"member": "α-cristobalite SiO₂(101) with 2.4 OSiMe₃ and 2.4 OH per nm²", "note": "2p3/2 of surface Si bonded to O and 2 C, and to O of the species; its sort is unchecked against measurements", "r²SCAN": -1.6, "HSE06": -1.6, "PBEsol": -1.45}], "agreement": {"margin": 0.1, "all methods": {"on_each_member's_sign": {"agree": 6, "disagree": 0, "too_close_to_tell": 1}, "on_each_pair's_order": {"agree": 21, "disagree": 0}}, "PBEsol against r²SCAN": {"on_each_member's_sign": {"agree": 6, "disagree": 0, "too_close_to_tell": 1}, "on_each_pair's_order": {"agree": 21, "disagree": 0}, "mean_difference": 0.0243, "mean_absolute_difference_as_percent_of_the_mean_size": 10.2, "mean_absolute_difference_in_changes_between_members_as_percent_of_their_mean_size": 9.7}, "HSE06 against r²SCAN": {"on_each_member's_sign": {"agree": 5, "disagree": 0, "too_close_to_tell": 1}, "on_each_pair's_order": {"agree": 15, "disagree": 0}, "mean_difference": 0.00833, "mean_absolute_difference_as_percent_of_the_mean_size": 1.2, "mean_absolute_difference_in_changes_between_members_as_percent_of_their_mean_size": 1.1}}}, {"quantity": "O 1s binding energy from the clean face's vacuum level, in eV", "methods_and_checks": ["Plane-wave PAW DFT in VASP 6.6.1, as the difference of total energies with and without a core hole, corrected on a surface for the hole's periodic images. Each functional takes the same structure, which r²SCAN+rVV10 in our DFT code relaxed, mostly from a learned potential's proposal. Each element's binding energies are tied to one measured line, so the functionals' agreement on their size shows little, and it's their changes between members that test them. The runs have a frozen core, and on our test molecules r²SCAN's 2p shifts of Al, Si, P and S were on average 6 to 7% larger than all-electron PySCF's, by up to 0.6 eV, and some metals' were off by as large a share or more. A small shift whose initial- and final-state parts nearly cancel can be off by a larger one. A member with unlike atoms of an element gives the sort that its note names. Unless the quantity names an element, that atom can be of another element from one member to the next, as the one that binds comes first. Outside metals each face has its own zero, its vacuum level, so a change of binding energy between faces includes that of their potentials, and spectra wouldn't show it as it stands. Members can differ in their site and coverage, and their own records have the known errors."], "members": [{"member": "Si(100)-(2×1), with one H on each dimer atom", "note": "1s of O in C4H9O, bonded to C, and to Si of the surface", "r²SCAN": 536.18, "HSE06": 536.11, "PBEsol": 536.24}, {"member": "β-Si₃N₄(0001) with 6.0 NH₂ and 6.0 NH per nm²", "note": "1s of O in C4H8O, bonded to C, and to Si of the surface; its sort is unchecked against measurements", "r²SCAN": 535.82, "HSE06": 535.76, "PBEsol": 535.89}, {"member": "amorphous SiO₂ with 4.1 OH per nm²", "note": "1s of O in C4H8O, bonded to C, and to Si of the surface; its sort is unchecked against measurements", "r²SCAN": 538.45, "HSE06": 538.45, "PBEsol": 538.48}, {"member": "α-cristobalite SiO₂(101) with 4.9 single silanols per nm²", "note": "1s of O in C4H8O, bonded to C, and to Si of the surface; its sort is unchecked against measurements", "r²SCAN": 537.78, "HSE06": 537.77, "PBEsol": 537.81}, {"member": "amorphous SiO₂ with 4.1 Si–CH₃ per nm²", "note": "1s of O in C4H8O, bonded to C, and to Si of the surface; its sort is unchecked against measurements", "r²SCAN": 536.73, "HSE06": 536.7, "PBEsol": 536.8}, {"member": "α-cristobalite SiO₂(101) with 2.4 OSiMe₃ and 2.4 OH per nm²", "note": "1s of O in C4H8O, bonded to C, and to Si of the surface; its sort is unchecked against measurements", "r²SCAN": 536.49, "HSE06": 536.45, "PBEsol": 536.56}], "agreement": {"margin": 0.1, "all methods": {"on_each_member's_sign": {"agree": 6, "disagree": 0}, "on_each_pair's_order": {"agree": 15, "disagree": 0}}, "HSE06 against r²SCAN": {"on_each_member's_sign": {"agree": 6, "disagree": 0}, "on_each_pair's_order": {"agree": 15, "disagree": 0}, "mean_difference": -0.035, "mean_absolute_difference_as_percent_of_the_mean_size": 0.0, "mean_absolute_difference_in_changes_between_members_as_percent_of_their_mean_size": 2.8}, "PBEsol against r²SCAN": {"on_each_member's_sign": {"agree": 6, "disagree": 0}, "on_each_pair's_order": {"agree": 15, "disagree": 0}, "mean_difference": 0.055, "mean_absolute_difference_as_percent_of_the_mean_size": 0.0, "mean_absolute_difference_in_changes_between_members_as_percent_of_their_mean_size": 1.8}}}, {"quantity": "C 1s binding energy from the clean face's vacuum level, in eV", "methods_and_checks": ["Plane-wave PAW DFT in VASP 6.6.1, as the difference of total energies with and without a core hole, corrected on a surface for the hole's periodic images. Each functional takes the same structure, which r²SCAN+rVV10 in our DFT code relaxed, mostly from a learned potential's proposal. Each element's binding energies are tied to one measured line, so the functionals' agreement on their size shows little, and it's their changes between members that test them. The runs have a frozen core, and on our test molecules r²SCAN's 2p shifts of Al, Si, P and S were on average 6 to 7% larger than all-electron PySCF's, by up to 0.6 eV, and some metals' were off by as large a share or more. A small shift whose initial- and final-state parts nearly cancel can be off by a larger one. A member with unlike atoms of an element gives the sort that its note names. Unless the quantity names an element, that atom can be of another element from one member to the next, as the one that binds comes first. Outside metals each face has its own zero, its vacuum level, so a change of binding energy between faces includes that of their potentials, and spectra wouldn't show it as it stands. Members can differ in their site and coverage, and their own records have the known errors."], "members": [{"member": "Si(100)-(2×1), with one H on each dimer atom", "note": "1s of C in C4H9O, bonded to 2 H, O and C", "r²SCAN": 290.71, "HSE06": 290.73, "PBEsol": 290.66}, {"member": "β-Si₃N₄(0001) with 6.0 NH₂ and 6.0 NH per nm²", "note": "1s of C in C4H8O, bonded to H, O and C, and to N of the surface; its sort is unchecked against measurements", "r²SCAN": 291.46, "HSE06": 291.5, "PBEsol": 291.41}, {"member": "amorphous SiO₂ with 4.1 OH per nm²", "note": "1s of C in C4H8O, bonded to H, O and C, and to O of the surface; its sort is unchecked against measurements", "r²SCAN": 294.02, "HSE06": 294.14, "PBEsol": 293.91}, {"member": "α-cristobalite SiO₂(101) with 4.9 single silanols per nm²", "note": "1s of C in C4H8O, bonded to H, O and C, and to O of the surface; its sort is unchecked against measurements", "r²SCAN": 293.62, "HSE06": 293.72, "PBEsol": 293.54}, {"member": "amorphous SiO₂ with 4.1 Si–CH₃ per nm²", "note": "1s of C in C4H8O, bonded to H, O and C, and to C of the surface; its sort is unchecked against measurements", "r²SCAN": 291.03, "HSE06": 291.1, "PBEsol": 291.02}, {"member": "α-cristobalite SiO₂(101) with 2.4 OSiMe₃ and 2.4 OH per nm²", "note": "1s of C in C4H8O, bonded to H, O and C, and to C of the surface; its sort is unchecked against measurements", "r²SCAN": 291.09, "HSE06": 291.14, "PBEsol": 291.08}], "agreement": {"margin": 0.1, "all methods": {"on_each_member's_sign": {"agree": 6, "disagree": 0}, "on_each_pair's_order": {"agree": 14, "disagree": 0, "too_close_to_tell": 1}}, "HSE06 against r²SCAN": {"on_each_member's_sign": {"agree": 6, "disagree": 0}, "on_each_pair's_order": {"agree": 14, "disagree": 0, "too_close_to_tell": 1}, "mean_difference": 0.0667, "mean_absolute_difference_as_percent_of_the_mean_size": 0.0, "mean_absolute_difference_in_changes_between_members_as_percent_of_their_mean_size": 2.8}, "PBEsol against r²SCAN": {"on_each_member's_sign": {"agree": 6, "disagree": 0}, "on_each_pair's_order": {"agree": 14, "disagree": 0, "too_close_to_tell": 1}, "mean_difference": -0.0517, "mean_absolute_difference_as_percent_of_the_mean_size": 0.0, "mean_absolute_difference_in_changes_between_members_as_percent_of_their_mean_size": 2.9}}}]}